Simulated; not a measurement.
{"reaction": "Ir(C5Me5)(CO)2 + NH3 → Ir(NH2)(CO)2 + C5Me5H", "what": "Exchange of C5Me5 in dicarbonyl(pentamethylcyclopentadienyl)iridium with NH3, in the gas", "ligands": {"C5Me5": "pentamethylcyclopentadienyl", "CO": "carbonyl", "NH2": "amido"}, "about": "Each species is calculated as one uncharged molecule in vacuum, in its lowest form found, whatever its form in a real solid, liquid or vapour. Molecules are chosen to fill series, and some have never been made.", "series": ["Exchange of X in Ir(CO)2X with NH3, in the gas"], "method": {"program": "The DFT code, in Gaussian basis sets, with all electrons and scalar relativity (X2C).", "structures": "Shapes, conformers and spins were searched with the learned potential OrbMol-v2. The lowest few of each spin were then relaxed in PBE0-D3(BJ), which also gave the harmonic vibrations. That used x2c-TZVPPall on C and H, and the energies' basis on other atoms.", "energies": "Single points on those structures, each with a search for lower electronic states, in x2c-TZVPPall (quadruple zeta from K on) with added diffuse functions, and with no counterpoise correction. Open shells are unrestricted, and so is a singlet where that lowers it. Each species has the spin that is lowest in ωB97M-V, which is the main method. ωB97M(2) is a double hybrid. Its second-order term can fail badly for a partly filled d shell, above all in the first row.", "CCSD(T)": "On restricted Hartree–Fock orbitals, in x2c-TZVPPall, plus MP2's change on going to x2c-QZVPPall with added diffuse functions. Hf to Hg instead have cc-pwCVTZ-PP and cc-pwCVQZ-PP, with core potentials. The valence is correlated, with any shells just under it, and the rest is frozen. It isn't extrapolated to a complete basis.", "thermal_terms": "An ideal gas at 1 bar, of rigid rotors with PBE0-D3(BJ)'s unscaled harmonic vibrations. The entropy of modes under about 100 cm⁻¹ is damped by Grimme's formula. Only one conformer counts, so entropies and free energies of floppy molecules are rough. All the methods share these terms, and the spin–orbit shift.", "charges_and_bond_orders": "Intrinsic charges and spin populations come from the DFT code's own form of intrinsic atomic orbitals, and bond orders are Wiberg–Mayer indices in similar orbitals.", "spin_orbit_coupling": "Its shift is that of self-consistent two-component PBE0, in a triple-zeta basis with spin–orbit core potentials on heavy atoms. A light degenerate radical has its first-order lowering instead, and a free F, Cl or Br atom has its hydride's shift plus that lowering (an atom's from the DFT code's built-in PBE atom)."}, "check_against_measurements": "This reaction counts as unchecked, as the check had too few cases like it. On 30 measured exchange enthalpies (nearly all the mean, per ligand, of replacing all of a centre's halides, methyls or hydrides with HF or water), ωB97M-V is off by a mean of 5 kJ/mol (11%), and passes the marks that were set beforehand.", "check_of_the_search": "Of 139 random reactions that were searched again, with 2.5 times the effort and other random starts, 0 of 263 species and 2 of 32 saddles came out over 4 kJ/mol lower. The largest fall in a barrier was 41 kJ/mol (13%). The reaction enthalpies moved by a mean of 0.1 kJ/mol (0.04%). That leaves out 1 whose repeat hadn't ended.", "products_less_reactants": {"enthalpy_at_298_K_kJ_per_mol": {"ωB97M-V": 174.5, "PBE0-D3(BJ)": 164.3, "r²SCAN-D4": 149.4, "ωB97M(2)": 193.0, "CCSD(T)": 167.8}, "agreement": "The 5 values agree on its sign. They span 44 kJ/mol, or 25% of ωB97M-V's.", "its_parts_kJ_per_mol": {"ωB97M-V electronic energy": 176.1, "spin–orbit shift": 0.3, "PBE0-D3(BJ) zero-point energy": 2.6, "heating to 298 K": -4.6}, "PBE0-D3(BJ)_entropy_at_298_K_J_per_mol_K": 37, "ωB97M-V_Gibbs_energy_at_1_bar_kJ_per_mol": {"298 K": 164, "500 K": 155, "700 K": 147}, "D3(BJ)_dispersion's_part_of_PBE0's_value_kJ_per_mol": 18.7}, "barrier": {"path": "One step, in the reactant's spin, in which one molecule of the co-reactant binds to the centre, and passes a hydrogen to the leaving ligand's donor atom. No other mechanism was searched, and one may be faster. Any complex of the two reactants isn't calculated here. Where a Lewis acid meets a base such as NH3 or H2O, the barrier from their complex can be higher by 100 kJ/mol or more.", "search": "It's the lowest found in 16 tries with the learned potential OrbMol-v2, refined in PBE0-D3(BJ). It was followed downhill to both sides in PBE0-D3(BJ) too.", "check_against_measurements": "This kind of step is unchecked, as the check had no such case. A check on 9 measured activation energies (of β-hydride elimination from alkyls of B, Al and Ga, and of the decay of SiH4, Si2H6 and GeH4) missed its marks, as only 5 gave a saddle in PBE0. With ωB97M-V added for such saddles, 9 of the same cases give one, and ωB97M-V is off by a mean of 10 kJ/mol (6.3%), and most on Si2H6, whose saddle lies under its products. Its changes between like molecules are 83% off, and too few are clear for a verdict.", "notes": ["In enthalpy the saddle lies below the separate products, so parting those takes more than this barrier."], "from_the_separate_reactants_to_the_saddle_without_tunnelling": {"enthalpy_at_298_K_kJ_per_mol": {"ωB97M-V": 148.1, "PBE0-D3(BJ)": 130.8, "r²SCAN-D4": 113.5, "ωB97M(2)": 149.3, "CCSD(T)": 137.5}, "agreement": "The 5 values agree on its sign. They span 36 kJ/mol, or 24% of ωB97M-V's.", "its_parts_kJ_per_mol": {"ωB97M-V electronic energy": 155.2, "spin–orbit shift": -0.4, "PBE0-D3(BJ) zero-point energy": -1.3, "heating to 298 K": -5.5}, "PBE0-D3(BJ)_entropy_at_298_K_J_per_mol_K": -160, "ωB97M-V_Gibbs_energy_at_1_bar_kJ_per_mol": {"298 K": 196, "500 K": 230, "700 K": 263}, "D3(BJ)_dispersion's_part_of_PBE0's_value_kJ_per_mol": -15.0}, "saddle_in_PBE0-D3(BJ)": {"imaginary_wavenumber_cm⁻¹": 389, "breaking": [{"bond": "N–H", "length_Å": 1.519, "order": 0.28}, {"bond": "Ir–C", "length_Å": 3.241, "order": 0.0}], "forming": [{"bond": "C–H", "length_Å": 1.219, "order": 0.56}, {"bond": "Ir–N", "length_Å": 2.064, "order": 0.48}], "moving_hydrogen's_intrinsic_charge_e": 0.24, "centre's_intrinsic_charge_e": 0.48, "atoms_Å": "Ir 0.000 0.000 0.000; C 1.596 -4.065 -1.502; C 1.181 -2.968 -0.550; C 1.688 -2.905 0.831; C 3.096 -3.228 1.175; C 0.733 -2.368 1.639; C 0.824 -2.037 3.089; C -0.495 -2.180 0.855; C -1.849 -2.277 1.496; C -0.220 -2.565 -0.463; C -1.214 -2.796 -1.545; H 1.270 -3.850 -2.521; H 2.682 -4.166 -1.526; H 1.179 -5.036 -1.217; H 3.327 -4.276 0.961; H 3.791 -2.626 0.581; H 3.314 -3.048 2.227; H 0.164 -2.676 3.684; H 1.837 -2.167 3.468; H 0.529 -1.003 3.280; H -2.654 -1.974 0.828; H -2.026 -3.321 1.775; H -1.924 -1.682 2.405; H -2.146 -2.261 -1.365; H -1.447 -3.864 -1.625; H -0.830 -2.482 -2.517; C -1.490 0.477 0.983; O -2.405 0.855 1.558; C 0.339 1.763 -0.326; O 0.544 2.871 -0.523; N 1.652 -0.420 -1.163; H 1.670 -1.923 -0.943; H 1.441 -0.349 -2.153; H 2.448 0.188 -1.004"}}, "rates": {"method": "Transition-state theory for this one path, with no tunnelling or recrossing, for a free precursor molecule in 100 Pa of the co-reactant. It's capped where the step or its reverse would outrun the collisions of hard spheres 5 Å across. Where the two bind by over about 90 kJ/mol, most of the precursor can be held as their complex, and reacts more slowly than this. It's the forward rate alone, in the high-pressure limit, so a small molecule at a reactor's pressure can be far slower, and a surface far faster. The rates aren't checked against measurements, and an error of 10 kJ/mol changes one 8-fold at 300 °C. The methods share their entropies, whose error can be tenfold too, and isn't in the spread.", "200 °C": {"log10_of_the_rate_per_s": {"ωB97M-V": -14.9, "PBE0-D3(BJ)": -13.0, "r²SCAN-D4": -11.0, "ωB97M(2)": -15.0, "CCSD(T)": -13.7}, "spread_across_methods_in_powers_of_ten": 4.0, "in_ωB97M-V": {"set_by": "the saddle", "ΔH_kJ_per_mol": 148, "log10_of_the_prefactor_of_exp(−ΔH/RT)_per_s": 1.5}}, "300 °C": {"log10_of_the_rate_per_s": {"ωB97M-V": -12.0, "PBE0-D3(BJ)": -10.4, "r²SCAN-D4": -8.8, "ωB97M(2)": -12.1, "CCSD(T)": -11.0}, "spread_across_methods_in_powers_of_ten": 3.3, "in_ωB97M-V": {"set_by": "the saddle", "ΔH_kJ_per_mol": 148, "log10_of_the_prefactor_of_exp(−ΔH/RT)_per_s": 1.5}}, "400 °C": {"log10_of_the_rate_per_s": {"ωB97M-V": -9.9, "PBE0-D3(BJ)": -8.6, "r²SCAN-D4": -7.3, "ωB97M(2)": -10.0, "CCSD(T)": -9.1}, "spread_across_methods_in_powers_of_ten": 2.8, "in_ωB97M-V": {"set_by": "the saddle", "ΔH_kJ_per_mol": 149, "log10_of_the_prefactor_of_exp(−ΔH/RT)_per_s": 1.6}}}, "species": [{"species": "Ir(C5Me5)(CO)2", "name": "dicarbonyl(pentamethylcyclopentadienyl)iridium", "formula": "C12H15IrO2", "spin": "singlet", "spins_tried": ["singlet", "triplet"], "starts_relaxed": {"by the learned potential": 30, "by DFT, until clearly higher": 2}, "in_PBE0-D3(BJ)": {"bonds_to_the_centre": [{"ligand": "C5Me5", "count": 1, "binds": "by 5 of its 5 possible donor atoms", "distances_Å": {"Ir–C": [2.234, 2.238, 2.271, 2.277, 2.278]}, "sum_of_those_bonds'_orders": 1.03, "ligand's_intrinsic_charge_e": -0.29}, {"ligand": "CO", "count": 2, "distances_Å": {"Ir–C": 1.843}, "bond_order": 1.12, "relaxed_force_constant_N_per_m": 441, "ligand's_intrinsic_charge_e": -0.17}], "angles_degrees": {"C–Ir–C": [89], "C–Ir–C5Me5": [136]}, "centre's_charge_e": {"intrinsic": 0.62, "Bader": 0.53}, "dipole_moment_D": 5.09, "highest_filled_level_eV": -5.42, "orbital_gap_eV": 4.89, "zero_point_energy_kJ_per_mol": 631.0, "entropy_at_298_K_J_per_mol_K": 560, "strongest_harmonic_infrared_bands_[cm⁻¹,km/mol]": [[2054, 930], [2116, 1030], [3040, 105], [3049, 62], [3149, 51]], "atoms_Å": "Ir 0.000 0.000 0.000; C 1.130 -2.640 -1.794; C 0.558 -2.147 -0.511; C 1.287 -1.767 0.642; C 2.768 -1.785 0.796; C 0.335 -1.439 1.676; C 0.679 -1.080 3.081; C -0.984 -1.676 1.175; C -2.250 -1.614 1.955; C -0.848 -2.062 -0.193; C -1.962 -2.469 -1.096; H 0.486 -2.399 -2.639; H 2.108 -2.201 -1.988; H 1.250 -3.728 -1.770; H 3.105 -2.760 1.163; H 3.269 -1.594 -0.152; H 3.105 -1.032 1.507; H 0.800 -1.982 3.687; H 1.610 -0.518 3.134; H -0.102 -0.473 3.538; H -3.095 -1.347 1.321; H -2.470 -2.582 2.415; H -2.190 -0.874 2.752; H -2.882 -1.939 -0.856; H -2.158 -3.541 -1.001; H -1.725 -2.269 -2.141; C -0.670 0.905 -1.459; O -1.099 1.451 -2.375; C 0.589 1.611 0.673; O 0.960 2.607 1.112"}}, {"species": "NH3", "name": "ammonia", "formula": "H3N", "smiles": "N", "spin": "singlet"}, {"species": "Ir(NH2)(CO)2", "name": "amidodicarbonyliridium", "formula": "C2H2IrNO2", "spin": "singlet", "spins_tried": ["singlet", "triplet"], "starts_relaxed": {"by the learned potential": 30, "by DFT, until clearly higher": 12}, "in_PBE0-D3(BJ)": {"bonds_to_the_centre": [{"ligand": "NH2", "count": 1, "distances_Å": {"Ir–N": 1.896}, "bond_order": 0.81, "relaxed_force_constant_N_per_m": 430, "ligand's_intrinsic_charge_e": -0.35}, {"ligand": "CO", "count": 2, "distances_Å": {"Ir–C": 1.829}, "bond_order": 1.16, "relaxed_force_constant_N_per_m": 404, "ligand's_intrinsic_charge_e": -0.06}], "angles_degrees": {"C–Ir–C": [84], "C–Ir–N": [138]}, "centre's_charge_e": {"intrinsic": 0.47, "Bader": 0.66}, "dipole_moment_D": 2.55, "highest_filled_level_eV": -7.12, "orbital_gap_eV": 5.21, "zero_point_energy_kJ_per_mol": 114.7, "entropy_at_298_K_J_per_mol_K": 351, "strongest_harmonic_infrared_bands_[cm⁻¹,km/mol]": [[658, 82], [715, 78], [2090, 1157], [2158, 581], [3554, 42]], "atoms_Å": "Ir 0.000 0.000 0.000; N -1.667 0.369 0.824; H -2.567 0.290 0.371; H -1.784 0.672 1.781; C 1.274 0.904 -0.951; O 2.026 1.534 -1.539; C 1.114 -1.432 -0.229; O 1.758 -2.372 -0.331"}}, {"species": "C5Me5H", "name": "pentamethylcyclopentadiene", "formula": "C10H16", "smiles": "CC1=C(C)C(C)C(C)=C1C", "spin": "singlet"}], "run_times": ["search over shapes, conformers and spins, with the learned potential OrbMol-v2, 4 runs (4 to 30 atoms): 11 to 398 s each on 4 vCPUs (AMD EPYC).", "PBE0-D3(BJ) relaxations and vibrations, in the DFT code (30 atoms): 586 s on 16 vCPUs (AMD EPYC).", "single points in four functionals, with PBE0's charges and bond orders, in the DFT code, 2 runs (30 to 34 atoms): 241 to 320 s each on 16 vCPUs (AMD EPYC).", "PBE0-D3(BJ) relaxations and vibrations, in the DFT code, 2 runs (4 to 8 atoms): 7 to 2,965 s each on 4 vCPUs (AMD EPYC).", "single points in four functionals, with PBE0's charges and bond orders, in the DFT code, 2 runs (4 to 8 atoms): 15 to 130 s each on 4 vCPUs (AMD EPYC).", "PBE0-D3(BJ) relaxations and vibrations, in the DFT code (26 atoms): 76 s on 8 vCPUs (AMD EPYC).", "single points in four functionals, with PBE0's charges and bond orders, in the DFT code (26 atoms): 93 s on 8 vCPUs (AMD EPYC).", "PBE0 single points without and with spin–orbit coupling, in the DFT code, 2 runs (30 to 34 atoms): 28 to 32 s each on 16 vCPUs (AMD EPYC).", "CCSD(T) in a triple-zeta basis, and MP2 in a quadruple-zeta one, in the DFT code (30 atoms): 132 s on one H200.", "PBE0 single points without and with spin–orbit coupling, in the DFT code, 2 runs (4 to 8 atoms): 3 to 9 s each on 4 vCPUs (AMD EPYC).", "CCSD(T) in a triple-zeta basis, and MP2 in a quadruple-zeta one, in the DFT code (4 atoms): 3 s on 4 vCPUs (AMD EPYC).", "CCSD(T) in a triple-zeta basis, and MP2 in a quadruple-zeta one, in the DFT code (8 atoms): 55 s on 16 vCPUs (AMD EPYC).", "PBE0 single points without and with spin–orbit coupling, in the DFT code (26 atoms): 14 s on 8 vCPUs (AMD EPYC).", "CCSD(T) in a triple-zeta basis, and MP2 in a quadruple-zeta one, in the DFT code (26 atoms): 394 s on 32 vCPUs (AMD EPYC).", "search for the saddle point, with the learned potential OrbMol-v2 (34 atoms): 845 s on 4 vCPUs (AMD EPYC).", "PBE0-D3(BJ) saddle search and vibrations, in the DFT code (34 atoms): 1,399 s on 16 vCPUs (AMD EPYC).", "CCSD(T) in a triple-zeta basis, and MP2 in a quadruple-zeta one, in the DFT code (34 atoms): 186 s on one H100."]}